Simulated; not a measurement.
{"formula": "PtS2", "space_group": "P-3m1", "property": "phonon spectrum", "method": {"name": "harmonic phonons by finite displacements in r²SCAN+rVV10", "program": "The DFT code for the forces and phonopy 4.13 for the interpolation, with our own scripts for the force constants and sums", "known_error": "In our tests of r²SCAN on insulators without moments, the highest optical frequency at Γ, without any longitudinal shift, was typically 1.3% from the measured one (91 crystals) and the entropy at 298 K 1.2% (62), with nine in ten within about 6 and 4%, but one soft polar mode was 30% too low."}, "notes": ["The force constants are from frozen waves at 13 distinct wavevectors, on a superlattice that is at least 14 Å across.", "The LO–TO splitting is from Born charges and ε∞ found by perturbation theory with r²SCAN.", "The sums over the modes are given whether or not the crystal survives to each temperature, and leave out anharmonicity and thermal expansion.", "An instability between the calculated wavevectors could be missed, as could a weak one to a uniform strain.", "The Debye temperature is that of a Debye spectrum with the same mean frequency, and can lie far from the usual one, which rests on the sound waves.", "The dispersion's lines are in the reciprocal axes of the conventional cell, and run from Γ up to the wave that doubles the primitive cell. A point with * is interpolated, which is least sure for the lowest branches, and can make a real mode imaginary. At ζ = 0 the longitudinal modes have their shift for that direction.", "The values leave out spin–orbit coupling."], "caution": "The crystal's structure or ground state is in some doubt; see the notes after the results.", "structure": {"cell": {"a": 3.552, "c": 5.127}, "sites": [["Pt", "1a", 0, 0, 0], ["S", "2d", "1/3", "2/3", 0.2391]], "relaxed_in": "r²SCAN+rVV10", "starting_structure": "a measured one from the Crystallography Open Database"}, "values": {"has_imaginary_modes": false, "highest_frequency_cm-1": 371, "optical_frequencies_at_gamma_cm-1": [305, 305, 310, 310, 328, 344], "frequencies_at_zone_boundary_cm-1": {"A": [34, 34, 35, 301, 301, 335, 335, 336, 343], "L": [109, 133, 197, 277, 291, 312, 321, 349, 359], "M": [114, 137, 198, 276, 286, 324, 338, 339, 356]}, "dispersion_cm-1": {"(ζ, 0, 0)": {"ζ = 0": [0, 0, 0, 305, 305, 310, 327, 327, 344], "ζ = 1/8*": [25, 41, 69, 307, 310, 310, 326, 328, 350], "ζ = 1/4": [62, 86, 133, 301, 306, 321, 326, 332, 359], "ζ = 3/8*": [98, 122, 180, 285, 294, 325, 333, 335, 360], "ζ = 1/2": [114, 137, 198, 276, 286, 324, 338, 339, 356]}, "(ζ, ζ, 0)": {"ζ = 0": [0, 0, 0, 305, 305, 310, 327, 327, 344], "ζ = 1/6*": [62, 107, 146, 298, 308, 321, 326, 327, 362], "ζ = 1/4": [97, 151, 181, 286, 302, 309, 321, 327, 368], "ζ = 1/3*": [110, 177, 177, 290, 290, 302, 320, 320, 371], "ζ = 1/2": [114, 137, 198, 276, 286, 324, 338, 339, 356]}, "(0, 0, ζ)": {"ζ = 0": [0, 0, 0, 305, 305, 310, 310, 328, 344], "ζ = 1/8*": [14, 14, 14, 303, 303, 316, 316, 329, 344], "ζ = 1/4": [25, 25, 25, 301, 301, 325, 325, 331, 344], "ζ = 3/8*": [32, 32, 33, 301, 301, 332, 332, 335, 344], "ζ = 1/2": [34, 34, 35, 301, 301, 335, 335, 336, 343]}}, "density_of_states": {"bin_width_cm-1": 20, "percent_of_modes": [0, 2, 2, 3, 4, 7, 4, 3, 3, 5, 0, 0, 0, 1, 12, 19, 22, 4, 8]}, "mean_frequency_cm-1": 253, "mean_frequency_by_element_cm-1": {"Pt": 153, "S": 304}, "debye_temperature_of_the_mean_frequency_K": 486, "widest_gap_cm-1": 78, "branch_groups": [{"branches": 3, "range_cm-1": [0, 198], "kinetic_energy_percent": {"Pt": 84, "S": 16}}, {"branches": 6, "range_cm-1": [276, 371], "kinetic_energy_percent": {"S": 92}}], "zero_point_energy_meV_per_atom": 47.1, "vibrational_free_energy_meV_per_atom": {"50 K": 47, "100 K": 44, "200 K": 32, "298 K": 10, "600 K": -96, "1000 K": -295}, "vibrational_entropy_J_per_K_mol_atoms": {"50 K": 2.3, "100 K": 6.9, "200 K": 16.9, "298 K": 25.0, "600 K": 41.2, "1000 K": 53.7}, "isochoric_heat_capacity_J_per_K_mol_atoms": {"50 K": 3.9, "100 K": 10.1, "200 K": 18.6, "298 K": 21.7, "600 K": 24.1, "1000 K": 24.6}, "isochoric_specific_heat_at_298_K_J_per_g_K": 0.251, "mean_on_site_force_constant_N_per_m": {"Pt": 348, "S": 183}, "rms_displacement_along_one_axis_at_298_K_Å": {"Pt": 0.081, "S": 0.09}, "rms_displacement_along_one_axis_at_0_K_Å": {"Pt": 0.029, "S": 0.046}, "rms_displacement_by_axis_at_298_K_Å": {"Pt": {"c": 0.111, "perpendicular to c": 0.06}, "S": {"c": 0.112, "perpendicular to c": 0.077}}}, "measured": ["The measured heat capacity is 21.97 J/(K·mol of atoms), at 298.15 K, from a thermochemical table (quoted by the CRC Handbook of Chemistry and Physics, 2000).", "The measured standard entropy is 24.9 J/(K·mol of atoms), at 298.15 K, from a thermochemical table (quoted by the CRC Handbook of Chemistry and Physics, 2000).", "A measured heat capacity is at constant pressure, and so tends to lie above one at constant volume. It also includes any share of the spins and of the conduction electrons.", "A measured entropy includes any share of the spins and of the conduction electrons, and what expansion adds, which a value at a fixed volume leaves out.", "Measured: heat capacity 65.9 J/(mol K) (298.15 K).", "Measured: heat capacity 65.91 J/(mol K) (298.15 K, evaluated compilation).", "Measured: heat capacity 15.75 cal/(mol K) (298 K).", "Measured on PtS2 (P-3m1): highest zone-centre phonon 343 cm⁻¹ (film, Raman).", "Measured: standard entropy 74.68 J/(mol K) (298 K).", "Measured: standard entropy 17.8 cal/(mol K) (298 K).", "Measured: standard entropy 74.68 J/(mol K), or 24.89 J/(K·mol of atoms) (298 K)."], "ground_state": {"method": "r²SCAN+rVV10", "program": "dft", "energy_above_hull_meV_per_atom": 0, "magnetic_order": "none"}, "notes_on_the_results": {"notes": ["The optical frequencies at Γ are without the shift of the longitudinal modes, which takes none above the highest.", "The zone's boundary is listed only where a wave doubles the cell. The softest mode there has 79% of its kinetic energy on Pt and 21% on S, and moves the atoms mostly perpendicular to c. Pt moves furthest.", "The remaining notes are on the crystal's structure and ground state.", "At its size, the gap in r²SCAN+rVV10 is typically 20 to 40% too narrow, by our tests, and can be under half the real one."]}, "run_times": {"this_property": ["r²SCAN+rVV10 single point, 5 runs (3 atoms, 1,152 k-points): 9 to 99 s each on 4 vCPUs (Intel Xeon), summing to 4.9 min.", "r²SCAN+rVV10 single point, 38 runs: from 23 s (6 atoms, 576 k-points) to 2.1 min (12 atoms, 288 k-points) on 16 vCPUs, summing to 40 min.", "r²SCAN DFPT permittivity and Born charges with their ground state (3 atoms, 450 k-points, 576-point k-mesh for the field's response in a reduced basis): 3.8 min on 4 vCPUs (Intel Xeon).", "phonopy, phonon spectrum and thermal properties from given force constants (3 atoms): 2 s on 4 vCPUs (AMD EPYC).", "phonopy, phonon density of states from given force constants (3 atoms): 1 s on 4 vCPUs (AMD EPYC).", "phonopy, phonon dispersion from given force constants (3 atoms): 1 s on 4 vCPUs (AMD EPYC).", "Together these used 11 vCPU-hours."]}}